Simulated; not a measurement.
{"property": "adsorption energy", "adsorbate": "GeH4", "adsorbate_name": "germane", "adsorbate_formula": "H4Ge", "surface": "bare hexagonal La₂O₃(0001)", "series": ["Adsorption of the hydrides of Ge, As, Se and Br on bare hexagonal La₂O₃(0001), changing the element", "Adsorption of the compounds MH4 on bare hexagonal La₂O₃(0001), changing the central atom M", "Adsorption of GeH4 on bare oxides, changing the oxide"], "definition": "The energy of the slab with one adsorbate, less those of the relaxed clean slab and the free adsorbate, so that a negative one means binding. It has no zero-point, thermal or spin–orbit term.", "method": "Plane-wave PAW DFT, with a dipole correction and Gaussian smearing of 0.01 eV, extrapolated to none. r²SCAN+rVV10 relaxed the slabs at a cutoff of 570 eV with the Γ point. rev-vdW-DF2, RPBE-D3, HSE06-D3 and ωB97M-V are self-consistent single points on those structures, at 510 eV (570 for ωB97M-V). D3 is the dftd3 library's, with zero damping for RPBE and Becke–Johnson damping for HSE06. The free adsorbate is in a box, at Γ. The DFT code's cutoffs are the middle of a smooth edge, and its single points have its search for lower electronic states. The slab's runs have no spin, and that with the adsorbate was tested for a magnetic state.", "slab": "The slab was cut from the bulk crystal, with 2 layers of five planes, of which the lowest is held. Its back is bare and relaxed. Its cell has 54 O and 36 La, and one adsorbate on one side, which is 0.83 per nm².", "search": "The learned potential PET-MAD with D3 proposed poses from 80 starts and 48 further moves. DFT took a few steps in 10 trials, and went on to relax 4. The search was for the whole molecule, and didn't look for its reactions, whose products may lie much lower. Starts were put in contact, so a barrier may lie between the gas and a structure here.", "known_errors": "Against 25 measured energies of small molecules on bare MgO, TiO₂ and ZnO, r²SCAN+rVV10 passed our check. It missed them by 0.12 eV on average (20% of their mean), always binding too strongly, and changes between like cases by 0.08 eV (23%). The other methods' errors in the energies were 9% in rev-vdW-DF2, 17% in RPBE-D3, 24% in HSE06-D3 and 19% in ωB97M-V. None of those adsorbates had Ge, so this case counts as unchecked. In 76 adsorptions of molecules on silicon and, less often, its oxide and nitride, mostly weak ones, the mean differences from our values corrected to CCSD(T) were 8% (0.05 eV) for r²SCAN+rVV10, 10% for rev-vdW-DF2, 12% for ωB97M-V, 15% for RPBE-D3 and 17% for HSE06-D3. In 70 random cases, two searches that were at least as thorough as this one differed by over 0.05 eV in five (by up to 1.2 eV, or about 50%), and in a sixth only one of them found a minimum with the molecule whole. So a lower structure is missed in a few per cent or more. In 25 cases, 1.3 to 2 times the area moved the energy by 0.02 eV on average (1%), and 0.19 at most. In 27 cases on nine crystalline faces, a slab half as thick again moved it by 0.01 eV on average (1%) and 0.08 at most, but on rutile TiO₂(110) the thickness moved it by up to 0.3 eV (12%).", "adsorption_energy_eV": {"r²SCAN+rVV10": -0.31, "rev-vdW-DF2": -0.24, "RPBE-D3": -0.27, "HSE06-D3": -0.43, "ωB97M-V": -0.33}, "agreement": "The 5 functionals agree on the sign. They span 0.19 eV, or 61% of r²SCAN+rVV10's value.", "in_r²SCAN+rVV10": {"geometry": {"about": "A bond here is a distance within 0.4 Å of the sum of two covalent radii, or 0.3 Å with H, and a partial one within about 0.7 Å.", "binding": "Its H is near enough to the surface's La for a long or partial bond.", "bonds_to_the_surface": {"adsorbate H (which had bonds to 1 Ge) to surface La (which had bonds to 6 O)": {"ang": [2.81], "bond_index_ICOBI": [0.06]}}, "height_of_its_lowest_Ge_over_the_outermost_O_ang": 2.89, "its_most_changed_bonds_free_and_adsorbed_ang": {"Ge–H": [[1.52, 1.528], [1.519, 1.525], [1.519, 1.524], [1.519, 1.518]]}, "largest_move_in_the_slab_but_for_H_ang": {"O": 0.03}, "shortest_distance_to_its_periodic_images_ang": 9.64}, "parts_of_the_energy_eV": {"straining_the_slab": 0.0, "straining_the_adsorbate": 0.0, "joining_the_two_in_those_shapes": -0.31}, "rVV10's_term_within_the_whole_eV": -0.16, "bader_charges_e": {"net_on_the_adsorbate's_atoms": -0.01, "at_its_closest_bonds_before_and_after": {"adsorbate H (which had bonds to 1 Ge)": [-0.33, -0.36], "surface La (which had bonds to 6 O)": [2.09, 2.08]}}, "dipole_of_the_free_adsorbate_debye": 0.0, "shift_of_the_vacuum_level_on_adsorption_eV": -0.05, "vibrations": {"about": "Harmonic and unscaled. The slab is fixed. Modes against the surface are rough, and those under 100 cm⁻¹ aren't listed.", "free_per_cm": [2177, 2176, 2176, 2163, 942, 941, 822, 820, 820], "adsorbed_per_cm": [2178, 2147, 2137, 2122, 949, 928, 836, 815, 808, 292, 220, 138], "change_of_zero_point_energy_on_adsorption_eV": 0.04}, "structure": {"about": "In Å, from the slab's nearest atom, with z along the outward normal.", "cell_ang": [[11.786, 0.0, 0.0], [-5.893, 10.207, 0.0], [0.0, 0.0, 27.0]], "adsorbate": ["Ge 0.80 -1.29 3.49", "H 1.23 -0.72 4.84", "H -0.01 -2.56 3.70", "H 2.04 -1.58 2.65", "H -0.07 -0.24 2.80"], "nearest_atoms_of_the_slab": ["La 0.00 0.00 0.00", "O 3.94 -2.28 0.59", "O -0.01 -2.29 0.58", "O -1.97 1.13 0.60", "La 1.97 -3.41 0.00", "O 1.97 1.13 0.60", "La 3.93 -0.01 0.00", "O 1.98 -1.14 -1.50", "La -1.97 -3.42 -0.01", "O 1.97 -5.67 0.62"]}}, "orbital_levels_from_the_vacuum_eV": {"about": "A thin slab's edges differ from a thick crystal's, and may be those of either face. An empty level within 1.2 eV of the vacuum is left out.", "r²SCAN+rVV10": {"clean_slab_over_the_whole_zone": {"highest_filled": -5.74, "lowest_empty": -1.34}, "free_adsorbate": {"highest_filled": -8.66}, "clean_slab_on_the_mesh": {"highest_filled": -5.81, "lowest_empty": -1.34}, "with_the_adsorbate_on_the_mesh": {"highest_filled": -5.76, "lowest_empty": -1.29, "shares_of_those_on_the_adsorbate": [0.0, 0.01]}}, "HSE06": {"clean_slab_over_the_whole_zone": {"highest_filled": -6.36}, "free_adsorbate": {"highest_filled": -9.25}, "clean_slab_on_the_mesh": {"highest_filled": -6.44}, "with_the_adsorbate_on_the_mesh": {"highest_filled": -6.4, "shares_of_those_on_the_adsorbate": [0.0]}}}, "runs_below": "They are those on the slab with its adsorbate, and any that ran out of memory. The references' had like inputs, and are left out with their warnings. The first steps were stopped after six on purpose, which the DFT code can call a failure.", "run_times": ["search for poses with the learned potential PET-MAD-S 1.6.0 and D3 (95 atoms): 842 s on 16 vCPUs (AMD EPYC).", "r²SCAN+rVV10 first steps from several poses in the DFT code, 3 runs (95 atoms): 178 to 904 s each on 8 vCPUs (AMD EPYC, Intel Xeon).", "r²SCAN+rVV10 relaxation, 2 runs (95 atoms): 42 to 43 s each on 8 vCPUs (AMD EPYC, Intel Xeon).", "r²SCAN+rVV10 forces at displaced structures, for vibrations, in the DFT code (95 atoms): 956 s on 8 vCPUs (AMD EPYC).", "r²SCAN+rVV10 single point, 2 runs (95 atoms): 120 to 648 s each on 8 vCPUs (AMD EPYC, Intel Xeon).", "rev-vdW-DF2 and RPBE single points (95 atoms): 50 s on 8 vCPUs (AMD EPYC).", "HSE06 single point (95 atoms): 355 s on 8 vCPUs (AMD EPYC).", "ωB97M-V single point (95 atoms): 1,322 s on 8 vCPUs (AMD EPYC)."]}